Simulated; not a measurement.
{"formula": "KU(BO3)2", "space_group": "R-3", "property": "Bader charges", "method": {"name": "r²SCAN+U (U = 1 eV on uranium), with Bader's analysis of the density", "program": "our DFT code", "known_error": "In our tests on over 100 crystals, our DFT code's and VASP's mean charges of an element differed by 0.01 e in the median, and by about 0.3 e at most, in perchlorates, where our DFT code's match a calculation with all the electrons."}, "notes": ["A Bader charge is not an oxidation state: in a salt it's usually smaller, and in an alloy it also counts how the atoms share the space.", "Our own script averages the atoms' charges, and gives any maximum of the density on a bond between two like atoms of a non-metal or metalloid to those atoms.", "The values leave out spin–orbit coupling.", "The remaining notes are on the crystal's structure and ground state.", "The ground state's moments on uranium are the spins alone, without the orbital moments that spin–orbit coupling brings. The real moments on uranium, and their order, may be quite different, or they may vanish.", "In our tests on UO₂, CeO₂ and CeF₃, the gap in r²SCAN+U was about 1 to 3 eV too narrow (against the measured gaps in Chen and Kaltsoyannis, J. Phys. Chem. C 126, 11426, 2022; Lukens et al., Chemical Science, 2023; and Itoh et al., Journal of Luminescence, 2009).", "With spin–orbit coupling a gap in r²SCAN+U is usually too narrow, so it needn't be nearer the real one than the gap without.", "r²SCAN+U can choose the wrong magnetic order, or give one to a crystal that really has none."], "caution": "The crystal's structure or ground state is in some doubt; see the notes after the results.", "structure": {"cell": {"a": 5.259, "c": 17.588}, "sites": [["K", "3a", 0, 0, 0], ["U", "3b", 0, 0, 0.5], ["B", "6c", 0, 0, 0.237], ["O", "18f", 0.0433, 0.4495, 0.9042]], "relaxed_in": "r²SCAN+U (U = 1 eV on uranium)", "starting_structure": "a calculated one from the Alexandria database"}, "values": {"mean_charges_e": {"K": 0.89, "U": 2.98, "B": 2.42, "O": -1.45}, "mean_basin_volumes_Å3": {"K": 19.9, "U": 15.5, "B": 1.7, "O": 16.9}}, "ground_state": {"method": "r²SCAN+U", "program": "our DFT code", "energy_above_hull_meV_per_atom": 27, "magnetic_order": "ferromagnetic", "kind_of_order_is_decided_in_this_method": false}, "notes_on_the_results": {"notes": ["The remaining notes are on the crystal's structure and ground state.", "The magnetic order is undecided, since the lowest states are too close to rank with confidence.", "The gap depends on the order: in r²SCAN+U and on the same k-points, another state, with opposed spins and no net moment, has a gap that is 0.19 eV wider."]}, "run_times": {"this_property": ["Our DFT code, r²SCAN+U single point with Bader charges (10 atoms, 400 k-points, spin-polarised): 21 s on 16 vCPUs (Intel Xeon)."]}}